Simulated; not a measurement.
{"material": "amorphous Ti₀.₈Mg₀.₂O₁.₅₄N₀.₁₇ on 4H-SiC", "family": "amorphous insulators on GaN and silicon carbide", "design": {"channel": "4H-SiC", "host": "Ti", "guest": "Mg", "share": 0.2, "nitrogen": 0.1}, "what": "one periodic stack of amorphous Ti₀.₈Mg₀.₂O₁.₅₄N₀.₁₇ and 4H-SiC(0001), with two interfaces", "formula": "Mg8Ti32C120H24N8O72Si120", "method": "Quenched from the melt with the learned potential PET-MAD, and partly relaxed in r²SCAN with the channel's inner planes held. The barriers use this stack's line-up, HSE06 edges for the channel, and dielectric-dependent PBE0 edges for the vibrating glass. The channel is two mirrored halves, whose backs are capped with hydrogen and face each other across a gap.", "check_against_measurements": {"summary": "Barriers for holes were compared with 18 photoemission values from three groups, mostly of simple oxides on GaN. A change of insulator within one group's values was 0.63 eV off, against 1.03 eV for predicting no change, but among the metal oxides alone it was hardly better than predicting no change. Barriers for electrons failed the same check (1.6 eV off, no better than no change), and oxynitrides, the interface's own dipole and the other properties are unchecked.", "properties": {"barrier for holes": {"bar": "missed, with an error in a change of 0.63 eV, where 0.5 was allowed and predicting no change gives 1.03", "least_change_taken_as_resolved": "0.65 eV"}}, "failed": {"barrier for electrons": "an error in a change of 1.63 eV, against a bar of 0.50 and 1.60 for predicting no change"}}, "known_limit": "Against 12 measured cases on GaN and SiC, ten of this method's conduction edges were within about 0.8 eV, as often high as low. MgO's was about 3 eV too low, and that of an oxide of Al and Ti 1.5 eV too high. So a change in the barrier for electrons between insulators was no better than predicting none.", "caveats": ["By our own rule, a cell is partly crystallised if its cations' strongest Bragg peak is over half a perfect crystal's. Glassy ones have 0.15 to 0.4 of it, and some lie between.", "The hybrid's gaps of these glasses can miss those of real films by about 2 eV either way. Silica's is 9.9 eV against a measured 8.9 (Afanas'ev and Stesmans, 2000), and MgO's barriers on GaN are 2.3 eV for holes and 0.1 for electrons, against a measured 1.2 and 2.8 (Supardan and colleagues, 2019)."], "quench_ps": 13.8, "partly_crystallised": false, "strongest_bragg_peak_of_the_cations": 0.303, "barriers_ev": {"electrons": -0.023, "holes": 0.985}, "r2scan_gap_at_one_k_point_ev": 1.895, "largest_force_left_ev_angstrom": 0.04, "structure_from_learned_potential": {"lattice_angstrom": [[9.228, 5.328, 0.0], [-9.228, 5.328, 0.0], [0.0, 0.0, 45.113]], "sites_fractional": [["Si", 0.9969, 0.499, 0.6074], ["Si", 0.166, 0.8358, 0.6072], ["Si", 0.9955, 0.0021, 0.6077], ["Si", 0.1626, 0.3325, 0.6069], ["Si", 0.3295, 0.6668, 0.6077], ["Si", 0.3272, 0.1658, 0.6071], ["Si", 0.4972, 0.5056, 0.6082], ["Si", 0.6654, 0.8372, 0.6075], ["Si", 0.4961, 0.0041, 0.6076], ["Si", 0.6653, 0.3337, 0.6079], ["Si", 0.8238, 0.6659, 0.6089], ["Si", 0.8309, 0.1687, 0.6073], ["C", 0.1633, 0.6668, 0.594], ["C", 0.3303, 0.0019, 0.5927], ["C", 0.163, 0.1667, 0.5929], ["C", 0.3298, 0.5005, 0.5938], ["C", 0.4968, 0.8351, 0.5946], ["C", 0.4974, 0.3356, 0.5953], ["C", 0.663, 0.6696, 0.5934], ["C", 0.8305, 0.0024, 0.5932], ["C", 0.6649, 0.168, 0.5934], ["C", 0.831, 0.5024, 0.5943], ["C", 0.9951, 0.8328, 0.5953], ["C", 0.9971, 0.334, 0.5931], ["Si", 0.166, 0.6665, 0.5518], ["Si", 0.3329, 0.0005, 0.5514], ["Si", 0.1659, 0.1664, 0.5514], ["Si", 0.3329, 0.5001, 0.5518], ["Si", 0.4995, 0.8336, 0.5521], ["Si", 0.4996, 0.3338, 0.5523], ["Si", 0.6662, 0.6673, 0.5517], ["Si", 0.8329, 0.0006, 0.5516], ["Si", 0.6665, 0.1669, 0.5517], ["Si", 0.833, 0.5005, 0.552], ["Si", 0.9989, 0.8331, 0.5523], ["Si", 0.9993, 0.3332, 0.5515], ["C", 0.1667, 0.5, 0.5378], ["C", 0.3333, 0.8333, 0.5378], ["C", 0.1667, 1.0, 0.5378], ["C", 0.3333, 0.3333, 0.5378], ["C", 0.5, 0.6667, 0.5378], ["C", 0.5, 0.1667, 0.5378], ["C", 0.6667, 0.5, 0.5378], ["C", 0.8333, 0.8333, 0.5378], ["C", 0.6667, 1.0, 0.5378], ["C", 0.8333, 0.3333, 0.5378], ["C", 0.0, 0.6667, 0.5378], ["C", 0.0, 0.1667, 0.5378], ["Si", 0.1667, 0.5, 0.4958], ["Si", 0.3333, 0.8333, 0.4958], ["Si", 0.1667, 1.0, 0.4958], ["Si", 0.3333, 0.3333, 0.4958], ["Si", 0.5, 0.6667, 0.4958], ["Si", 0.5, 0.1667, 0.4958], ["Si", 0.6667, 0.5, 0.4958], ["Si", 0.8333, 0.8333, 0.4958], ["Si", 0.6667, 1.0, 0.4958], ["Si", 0.8333, 0.3333, 0.4958], ["Si", 0.0, 0.6667, 0.4958], ["Si", 0.0, 0.1667, 0.4958], ["C", 0.1667, 0.6667, 0.4819], ["C", 0.3333, 0.0, 0.4819], ["C", 0.1667, 0.1667, 0.4819], ["C", 0.3333, 0.5, 0.4819], ["C", 0.5, 0.8333, 0.4819], ["C", 0.5, 0.3333, 0.4819], ["C", 0.6667, 0.6667, 0.4819], ["C", 0.8333, 0.0, 0.4819], ["C", 0.6667, 0.1667, 0.4819], ["C", 0.8333, 0.5, 0.4819], ["C", 0.0, 0.8333, 0.4819], ["C", 0.0, 0.3333, 0.4819], ["Si", 0.1667, 0.6667, 0.44], ["Si", 0.3333, 0.0, 0.44], ["Si", 0.1667, 0.1667, 0.44], ["Si", 0.3333, 0.5, 0.44], ["Si", 0.5, 0.8333, 0.44], ["Si", 0.5, 0.3333, 0.44], ["Si", 0.6667, 0.6667, 0.44], ["Si", 0.8333, 0.0, 0.44], ["Si", 0.6667, 0.1667, 0.44], ["Si", 0.8333, 0.5, 0.44], ["Si", 0.0, 0.8333, 0.44], ["Si", 0.0, 0.3333, 0.44], ["C", 1.0, 0.5, 0.4262], ["C", 0.1667, 0.8333, 0.4262], ["C", 0.0, 0.0, 0.4262], ["C", 0.1667, 0.3333, 0.4262], ["C", 0.3333, 0.6667, 0.4262], ["C", 0.3333, 0.1667, 0.4262], ["C", 0.5, 0.5, 0.4262], ["C", 0.6667, 0.8333, 0.4262], ["C", 0.5, 1.0, 0.4262], ["C", 0.6667, 0.3333, 0.4262], ["C", 0.8333, 0.6667, 0.4262], ["C", 0.8333, 0.1667, 0.4262], ["Si", 1.0, 0.5, 0.3842], ["Si", 0.1667, 0.8333, 0.3842], ["Si", 0.0, 0.0, 0.3842], ["Si", 0.1667, 0.3333, 0.3842], ["Si", 0.3333, 0.6667, 0.3842], ["Si", 0.3333, 0.1667, 0.3842], ["Si", 0.5, 0.5, 0.3842], ["Si", 0.6667, 0.8333, 0.3842], ["Si", 0.5, 1.0, 0.3842], ["Si", 0.6667, 0.3333, 0.3842], ["Si", 0.8333, 0.6667, 0.3842], ["Si", 0.8333, 0.1667, 0.3842], ["C", 0.1667, 0.6667, 0.3702], ["C", 0.3333, 0.0, 0.3702], ["C", 0.1667, 0.1667, 0.3702], ["C", 0.3333, 0.5, 0.3702], ["C", 0.5, 0.8333, 0.3702], ["C", 0.5, 0.3333, 0.3702], ["C", 0.6667, 0.6667, 0.3702], ["C", 0.8333, 0.0, 0.3702], ["C", 0.6667, 0.1667, 0.3702], ["C", 0.8333, 0.5, 0.3702], ["C", 0.0, 0.8333, 0.3702], ["C", 0.0, 0.3333, 0.3702], ["H", 0.1667, 0.6667, 0.3465], ["H", 0.3333, 0.0, 0.3465], ["H", 0.1667, 0.1667, 0.3465], ["H", 0.3333, 0.5, 0.3465], ["H", 0.5, 0.8333, 0.3465], ["H", 0.5, 0.3333, 0.3465], ["H", 0.6667, 0.6667, 0.3465], ["H", 0.8333, 0.0, 0.3465], ["H", 0.6667, 0.1667, 0.3465], ["H", 0.8333, 0.5, 0.3465], ["H", 0.0, 0.8333, 0.3465], ["H", 0.0, 0.3333, 0.3465], ["Si", 0.0068, 0.5083, 0.9988], ["Si", 0.1715, 0.8405, 0.9994], ["Si", 0.0021, 0.0011, 0.0002], ["Si", 0.1676, 0.3327, 0.9988], ["Si", 0.3375, 0.6775, 0.9993], ["Si", 0.3327, 0.1683, 0.9992], ["Si", 0.5024, 0.5044, 0.0071], ["Si", 0.6664, 0.8427, 0.999], ["Si", 0.5032, 0.0082, 0.0006], ["Si", 0.6747, 0.3411, 0.9993], ["Si", 0.8416, 0.6719, 0.9993], ["Si", 0.8342, 0.172, 0.9996], ["C", 0.1707, 0.6725, 0.014], ["C", 0.3365, 0.0056, 0.0145], ["C", 0.168, 0.1692, 0.0141], ["C", 0.3346, 0.5048, 0.0127], ["C", 0.5021, 0.8398, 0.0144], ["C", 0.5036, 0.3372, 0.0131], ["C", 0.6709, 0.6731, 0.0122], ["C", 0.8353, 0.0043, 0.0133], ["C", 0.6693, 0.1735, 0.0144], ["C", 0.8379, 0.5053, 0.0138], ["C", 0.0026, 0.836, 0.0145], ["C", 0.0037, 0.3383, 0.0128], ["Si", 0.1673, 0.668, 0.0555], ["Si", 0.3334, 0.0004, 0.0558], ["Si", 0.1663, 0.1664, 0.0557], ["Si", 0.3325, 0.5007, 0.0561], ["Si", 0.5001, 0.835, 0.0558], ["Si", 0.5005, 0.3329, 0.0562], ["Si", 0.6683, 0.6686, 0.056], ["Si", 0.8336, 0.0011, 0.0554], ["Si", 0.6673, 0.1679, 0.0558], ["Si", 0.8348, 0.5009, 0.0556], ["Si", 0.0009, 0.8335, 0.0558], ["Si", 0.0004, 0.3339, 0.0551], ["C", 0.1667, 0.5, 0.0696], ["C", 0.3333, 0.8333, 0.0696], ["C", 0.1667, 1.0, 0.0696], ["C", 0.3333, 0.3333, 0.0696], ["C", 0.5, 0.6667, 0.0696], ["C", 0.5, 0.1667, 0.0696], ["C", 0.6667, 0.5, 0.0696], ["C", 0.8333, 0.8333, 0.0696], ["C", 0.6667, 1.0, 0.0696], ["C", 0.8333, 0.3333, 0.0696], ["C", 0.0, 0.6667, 0.0696], ["C", 0.0, 0.1667, 0.0696], ["Si", 0.1667, 0.5, 0.1116], ["Si", 0.3333, 0.8333, 0.1116], ["Si", 0.1667, 1.0, 0.1116], ["Si", 0.3333, 0.3333, 0.1116], ["Si", 0.5, 0.6667, 0.1116], ["Si", 0.5, 0.1667, 0.1116], ["Si", 0.6667, 0.5, 0.1116], ["Si", 0.8333, 0.8333, 0.1116], ["Si", 0.6667, 1.0, 0.1116], ["Si", 0.8333, 0.3333, 0.1116], ["Si", 0.0, 0.6667, 0.1116], ["Si", 0.0, 0.1667, 0.1116], ["C", 0.1667, 0.6667, 0.1256], ["C", 0.3333, 0.0, 0.1256], ["C", 0.1667, 0.1667, 0.1256], ["C", 0.3333, 0.5, 0.1256], ["C", 0.5, 0.8333, 0.1256], ["C", 0.5, 0.3333, 0.1256], ["C", 0.6667, 0.6667, 0.1256], ["C", 0.8333, 0.0, 0.1256], ["C", 0.6667, 0.1667, 0.1256], ["C", 0.8333, 0.5, 0.1256], ["C", 0.0, 0.8333, 0.1256], ["C", 0.0, 0.3333, 0.1256], ["Si", 0.1667, 0.6667, 0.1674], ["Si", 0.3333, 0.0, 0.1674], ["Si", 0.1667, 0.1667, 0.1674], ["Si", 0.3333, 0.5, 0.1674], ["Si", 0.5, 0.8333, 0.1674], ["Si", 0.5, 0.3333, 0.1674], ["Si", 0.6667, 0.6667, 0.1674], ["Si", 0.8333, 0.0, 0.1674], ["Si", 0.6667, 0.1667, 0.1674], ["Si", 0.8333, 0.5, 0.1674], ["Si", 0.0, 0.8333, 0.1674], ["Si", 0.0, 0.3333, 0.1674], ["C", 1.0, 0.5, 0.1813], ["C", 0.1667, 0.8333, 0.1813], ["C", 0.0, 0.0, 0.1813], ["C", 0.1667, 0.3333, 0.1813], ["C", 0.3333, 0.6667, 0.1813], ["C", 0.3333, 0.1667, 0.1813], ["C", 0.5, 0.5, 0.1813], ["C", 0.6667, 0.8333, 0.1813], ["C", 0.5, 1.0, 0.1813], ["C", 0.6667, 0.3333, 0.1813], ["C", 0.8333, 0.6667, 0.1813], ["C", 0.8333, 0.1667, 0.1813], ["Si", 1.0, 0.5, 0.2233], ["Si", 0.1667, 0.8333, 0.2233], ["Si", 0.0, 0.0, 0.2233], ["Si", 0.1667, 0.3333, 0.2233], ["Si", 0.3333, 0.6667, 0.2233], ["Si", 0.3333, 0.1667, 0.2233], ["Si", 0.5, 0.5, 0.2233], ["Si", 0.6667, 0.8333, 0.2233], ["Si", 0.5, 1.0, 0.2233], ["Si", 0.6667, 0.3333, 0.2233], ["Si", 0.8333, 0.6667, 0.2233], ["Si", 0.8333, 0.1667, 0.2233], ["C", 0.1667, 0.6667, 0.2372], ["C", 0.3333, 0.0, 0.2372], ["C", 0.1667, 0.1667, 0.2372], ["C", 0.3333, 0.5, 0.2372], ["C", 0.5, 0.8333, 0.2372], ["C", 0.5, 0.3333, 0.2372], ["C", 0.6667, 0.6667, 0.2372], ["C", 0.8333, 0.0, 0.2372], ["C", 0.6667, 0.1667, 0.2372], ["C", 0.8333, 0.5, 0.2372], ["C", 0.0, 0.8333, 0.2372], ["C", 0.0, 0.3333, 0.2372], ["H", 0.1667, 0.6667, 0.2609], ["H", 0.3333, 0.0, 0.2609], ["H", 0.1667, 0.1667, 0.2609], ["H", 0.3333, 0.5, 0.2609], ["H", 0.5, 0.8333, 0.2609], ["H", 0.5, 0.3333, 0.2609], ["H", 0.6667, 0.6667, 0.2609], ["H", 0.8333, 0.0, 0.2609], ["H", 0.6667, 0.1667, 0.2609], ["H", 0.8333, 0.5, 0.2609], ["H", 0.0, 0.8333, 0.2609], ["H", 0.0, 0.3333, 0.2609], ["O", 0.1786, 0.018, 0.9166], ["Ti", 0.3153, 0.6548, 0.6835], ["Ti", 0.8801, 0.7203, 0.775], ["Ti", 0.9007, 0.2075, 0.8375], ["Ti", 0.8299, 0.9916, 0.6689], ["O", 0.4467, 0.9228, 0.7481], ["O", 0.4939, 0.2324, 0.8599], ["O", 0.6504, 0.03, 0.9135], ["O", 0.5572, 0.7292, 0.9094], ["O", 0.6085, 0.249, 0.7432], ["O", 0.8096, 0.3471, 0.6947], ["Ti", 0.3537, 0.3829, 0.7814], ["O", 0.8194, 0.5481, 0.7517], ["O", 0.9479, 0.0748, 0.8489], ["Ti", 0.5671, 0.8929, 0.719], ["Mg", 0.3658, 0.5527, 0.8963], ["Ti", 0.0206, 0.7911, 0.8382], ["O", 0.1863, 0.8468, 0.6431], ["O", 0.4984, 0.7018, 0.698], ["Ti", 0.2969, 0.7854, 0.7796], ["O", 0.921, 0.3313, 0.7525], ["O", 0.6498, 0.8472, 0.9636], ["O", 0.6888, 0.3523, 0.963], ["N", 0.334, 0.1689, 0.9619], ["N", 0.7873, 0.0584, 0.8046], ["Ti", 0.6315, 0.1701, 0.6703], ["O", 0.6781, 0.333, 0.6441], ["O", 0.3428, 0.6904, 0.9634], ["O", 0.0123, 0.3622, 0.8656], ["O", 0.7075, 0.9381, 0.7422], ["O", 0.0122, 0.6794, 0.9193], ["Ti", 0.444, 0.297, 0.7175], ["O", 0.2141, 0.4218, 0.7631], ["Ti", 0.5916, 0.9905, 0.8205], ["N", 0.715, 0.5486, 0.9065], ["N", 0.9858, 0.0133, 0.6458], ["O", 0.3221, 0.123, 0.7425], ["O", 0.1854, 0.5371, 0.914], ["O", 0.4771, 0.1566, 0.6912], ["O", 0.3342, 0.8291, 0.693], ["Ti", 0.5327, 0.8522, 0.9327], ["O", 0.8524, 0.676, 0.9629], ["Ti", 0.6372, 0.6359, 0.6732], ["Mg", 0.3465, 0.0899, 0.8294], ["Ti", 0.1457, 0.0543, 0.7732], ["O", 0.2847, 0.2858, 0.7003], ["O", 0.0026, 0.9317, 0.8018], ["O", 0.8169, 0.1747, 0.9638], ["O", 0.4466, 0.5292, 0.8071], ["Ti", 0.0124, 0.8565, 0.9378], ["O", 0.0018, 0.9861, 0.9643], ["O", 0.4461, 0.968, 0.852], ["Ti", 0.1866, 0.6793, 0.9353], ["Ti", 0.0911, 0.482, 0.775], ["O", 0.6805, 0.847, 0.644], ["O", 0.6122, 0.4895, 0.6949], ["O", 0.0601, 0.6546, 0.8557], ["Ti", 0.7968, 0.3859, 0.7348], ["O", 0.3029, 0.1527, 0.6436], ["O", 0.8874, 0.8566, 0.9084], ["O", 0.3529, 0.8426, 0.9194], ["O", 0.265, 0.9344, 0.7866], ["Ti", 0.6875, 0.1879, 0.9376], ["Ti", 0.4554, 0.0899, 0.7628], ["Mg", 0.8613, 0.1105, 0.762], ["Ti", 0.5545, 0.1164, 0.8754], ["O", 0.6421, 0.8453, 0.8423], ["O", 0.5031, 0.5307, 0.6442], ["O", 0.0045, 0.8552, 0.7458], ["O", 0.177, 0.327, 0.9631], ["O", 0.7939, 0.6465, 0.6452], ["O", 0.8085, 0.8315, 0.6922], ["O", 0.8304, 0.1712, 0.6447], ["Ti", 0.4809, 0.6587, 0.8354], ["O", 0.4612, 0.8132, 0.8025], ["O", 0.7419, 0.7515, 0.7922], ["O", 0.512, 0.1634, 0.9152], ["O", 0.7181, 0.1554, 0.8525], ["O", 0.1572, 0.9632, 0.852], ["O", 0.0656, 0.188, 0.9094], ["Ti", 0.1157, 0.5316, 0.8435], ["O", 0.5342, 0.1112, 0.8001], ["O", 0.3097, 0.5984, 0.8562], ["N", 0.1788, 0.8527, 0.9617], ["N", 0.2849, 0.203, 0.7976], ["Mg", 0.043, 0.0261, 0.8815], ["O", 0.9917, 0.1744, 0.6909], ["Ti", 0.3188, 0.9715, 0.6703], ["O", 0.9908, 0.4832, 0.6441], ["Mg", 0.5229, 0.3876, 0.887], ["O", 0.4681, 0.4102, 0.7489], ["O", 0.1593, 0.9925, 0.6895], ["O", 0.0168, 0.5269, 0.963], ["Mg", 0.1345, 0.3048, 0.7249], ["O", 0.852, 0.7773, 0.8529], ["Ti", 0.3358, 0.0254, 0.9388], ["Ti", 0.8207, 0.9073, 0.8195], ["O", 0.5098, 0.022, 0.964], ["O", 0.5424, 0.5742, 0.8647], ["O", 0.1718, 0.6506, 0.7527], ["Ti", 0.159, 0.1596, 0.6675], ["O", 0.3248, 0.6615, 0.6441], ["O", 0.9627, 0.6722, 0.6954], ["O", 0.056, 0.1375, 0.754], ["O", 0.1969, 0.6228, 0.8055], ["Mg", 0.0127, 0.3409, 0.9089], ["Ti", 0.7193, 0.706, 0.8891], ["Ti", 0.0191, 0.3438, 0.6676], ["O", 0.1547, 0.4751, 0.6957], ["Mg", 0.84, 0.5115, 0.668], ["O", 0.6714, 0.0301, 0.6907], ["Ti", 0.8352, 0.5226, 0.9322], ["Ti", 0.9859, 0.8359, 0.705], ["N", 0.4909, 0.0257, 0.6451], ["Ti", 0.2189, 0.2313, 0.9328], ["O", 0.8265, 0.3464, 0.9167], ["O", 0.3601, 0.3717, 0.9106], ["O", 0.9708, 0.6776, 0.8025], ["O", 0.0043, 0.3735, 0.8115], ["N", 0.15, 0.3204, 0.645]]}, "structure_after_r2scan": {"lattice_angstrom": [[9.228, 5.328, 0.0], [-9.228, 5.328, 0.0], [0.0, 0.0, 45.113]], "sites_fractional": [["Si", 0.9966, 0.4957, 0.6078], ["Si", 0.1663, 0.8323, 0.6066], ["Si", 0.9963, 0.9991, 0.6074], ["Si", 0.1633, 0.3302, 0.607], ["Si", 0.3302, 0.6637, 0.6076], ["Si", 0.328, 0.1634, 0.607], ["Si", 0.4985, 0.5028, 0.6084], ["Si", 0.6664, 0.8336, 0.6074], ["Si", 0.496, 0.0002, 0.6071], ["Si", 0.6656, 0.3307, 0.6081], ["Si", 0.8264, 0.6633, 0.6082], ["Si", 0.83, 0.1649, 0.6072], ["C", 0.1635, 0.6634, 0.594], ["C", 0.3307, 0.9995, 0.5926], ["C", 0.1639, 0.1648, 0.5928], ["C", 0.3308, 0.4982, 0.5939], ["C", 0.4975, 0.832, 0.5945], ["C", 0.4981, 0.333, 0.5953], ["C", 0.6642, 0.6668, 0.5932], ["C", 0.8308, 0.9998, 0.5931], ["C", 0.6648, 0.1653, 0.5933], ["C", 0.8314, 0.4989, 0.5942], ["C", 0.9966, 0.8306, 0.5947], ["C", 0.997, 0.3311, 0.5934], ["Si", 0.1659, 0.6657, 0.5519], ["Si", 0.333, 0.0001, 0.5513], ["Si", 0.166, 0.1662, 0.5515], ["Si", 0.333, 0.4996, 0.5519], ["Si", 0.4996, 0.833, 0.5521], ["Si", 0.4998, 0.3334, 0.5524], ["Si", 0.6662, 0.6667, 0.5517], ["Si", 0.8329, 0.0001, 0.5516], ["Si", 0.6665, 0.1664, 0.5516], ["Si", 0.8331, 0.4998, 0.5521], ["Si", 0.9991, 0.8327, 0.5521], ["Si", 0.9993, 0.3327, 0.5516], ["C", 0.1667, 0.5, 0.5378], ["C", 0.3333, 0.8333, 0.5378], ["C", 0.1667, 1.0, 0.5378], ["C", 0.3333, 0.3333, 0.5378], ["C", 0.5, 0.6667, 0.5378], ["C", 0.5, 0.1667, 0.5378], ["C", 0.6667, 0.5, 0.5378], ["C", 0.8333, 0.8333, 0.5378], ["C", 0.6667, 1.0, 0.5378], ["C", 0.8333, 0.3333, 0.5378], ["C", 0.0, 0.6667, 0.5378], ["C", 0.0, 0.1667, 0.5378], ["Si", 0.1667, 0.5, 0.4958], ["Si", 0.3333, 0.8333, 0.4958], ["Si", 0.1667, 1.0, 0.4958], ["Si", 0.3333, 0.3333, 0.4958], ["Si", 0.5, 0.6667, 0.4958], ["Si", 0.5, 0.1667, 0.4958], ["Si", 0.6667, 0.5, 0.4958], ["Si", 0.8333, 0.8333, 0.4958], ["Si", 0.6667, 1.0, 0.4958], ["Si", 0.8333, 0.3333, 0.4958], ["Si", 0.0, 0.6667, 0.4958], ["Si", 0.0, 0.1667, 0.4958], ["C", 0.1667, 0.6667, 0.4819], ["C", 0.3333, 0.0, 0.4819], ["C", 0.1667, 0.1667, 0.4819], ["C", 0.3333, 0.5, 0.4819], ["C", 0.5, 0.8333, 0.4819], ["C", 0.5, 0.3333, 0.4819], ["C", 0.6667, 0.6667, 0.4819], ["C", 0.8333, 0.0, 0.4819], ["C", 0.6667, 0.1667, 0.4819], ["C", 0.8333, 0.5, 0.4819], ["C", 0.0, 0.8333, 0.4819], ["C", 0.0, 0.3333, 0.4819], ["Si", 0.1667, 0.6667, 0.44], ["Si", 0.3333, 0.0, 0.44], ["Si", 0.1667, 0.1667, 0.44], ["Si", 0.3333, 0.5, 0.44], ["Si", 0.5, 0.8333, 0.44], ["Si", 0.5, 0.3333, 0.44], ["Si", 0.6667, 0.6667, 0.44], ["Si", 0.8333, 0.0, 0.44], ["Si", 0.6667, 0.1667, 0.44], ["Si", 0.8333, 0.5, 0.44], ["Si", 0.0, 0.8333, 0.44], ["Si", 0.0, 0.3333, 0.44], ["C", 1.0, 0.5, 0.4262], ["C", 0.1667, 0.8333, 0.4262], ["C", 0.0, 0.0, 0.4262], ["C", 0.1667, 0.3333, 0.4262], ["C", 0.3333, 0.6667, 0.4262], ["C", 0.3333, 0.1667, 0.4262], ["C", 0.5, 0.5, 0.4262], ["C", 0.6667, 0.8333, 0.4262], ["C", 0.5, 1.0, 0.4262], ["C", 0.6667, 0.3333, 0.4262], ["C", 0.8333, 0.6667, 0.4262], ["C", 0.8333, 0.1667, 0.4262], ["Si", 1.0, 0.5, 0.3842], ["Si", 0.1667, 0.8333, 0.3842], ["Si", 0.0, 0.0, 0.3842], ["Si", 0.1667, 0.3333, 0.3842], ["Si", 0.3333, 0.6667, 0.3842], ["Si", 0.3333, 0.1667, 0.3842], ["Si", 0.5, 0.5, 0.3842], ["Si", 0.6667, 0.8333, 0.3842], ["Si", 0.5, 1.0, 0.3842], ["Si", 0.6667, 0.3333, 0.3842], ["Si", 0.8333, 0.6667, 0.3842], ["Si", 0.8333, 0.1667, 0.3842], ["C", 0.1667, 0.6667, 0.3702], ["C", 0.3333, 0.0, 0.3702], ["C", 0.1667, 0.1667, 0.3702], ["C", 0.3333, 0.5, 0.3702], ["C", 0.5, 0.8333, 0.3702], ["C", 0.5, 0.3333, 0.3702], ["C", 0.6667, 0.6667, 0.3702], ["C", 0.8333, 0.0, 0.3702], ["C", 0.6667, 0.1667, 0.3702], ["C", 0.8333, 0.5, 0.3702], ["C", 0.0, 0.8333, 0.3702], ["C", 0.0, 0.3333, 0.3702], ["H", 0.1667, 0.6667, 0.3465], ["H", 0.3333, 0.0, 0.3465], ["H", 0.1667, 0.1667, 0.3465], ["H", 0.3333, 0.5, 0.3465], ["H", 0.5, 0.8333, 0.3465], ["H", 0.5, 0.3333, 0.3465], ["H", 0.6667, 0.6667, 0.3465], ["H", 0.8333, 0.0, 0.3465], ["H", 0.6667, 0.1667, 0.3465], ["H", 0.8333, 0.5, 0.3465], ["H", 0.0, 0.8333, 0.3465], ["H", 0.0, 0.3333, 0.3465], ["Si", 0.0058, 0.5032, 0.9989], ["Si", 0.1705, 0.8351, 0.9994], ["Si", 0.0014, 0.9971, 0.9999], ["Si", 0.1664, 0.3282, 0.9987], ["Si", 0.3373, 0.6726, 0.9993], ["Si", 0.3319, 0.1637, 0.9994], ["Si", 0.5017, 0.5008, 0.0066], ["Si", 0.6657, 0.8378, 0.9991], ["Si", 0.5023, 0.0035, 0.0009], ["Si", 0.6739, 0.3367, 0.9995], ["Si", 0.8403, 0.6674, 0.9996], ["Si", 0.8335, 0.1672, 0.9996], ["C", 0.1703, 0.6679, 0.0139], ["C", 0.3356, 0.0011, 0.0146], ["C", 0.1671, 0.1654, 0.0141], ["C", 0.3337, 0.5008, 0.0127], ["C", 0.5015, 0.8358, 0.0144], ["C", 0.5028, 0.3337, 0.013], ["C", 0.6703, 0.6694, 0.0124], ["C", 0.835, 0.0004, 0.0131], ["C", 0.6687, 0.1694, 0.0144], ["C", 0.8374, 0.5015, 0.0138], ["C", 0.002, 0.8326, 0.0144], ["C", 0.0027, 0.334, 0.0128], ["Si", 0.1673, 0.6673, 0.0554], ["Si", 0.333, 0.9996, 0.0558], ["Si", 0.1659, 0.1656, 0.0556], ["Si", 0.3325, 0.5, 0.056], ["Si", 0.4999, 0.8342, 0.0558], ["Si", 0.5003, 0.3326, 0.0561], ["Si", 0.6679, 0.6677, 0.056], ["Si", 0.8335, 0.0004, 0.0553], ["Si", 0.6672, 0.1673, 0.0558], ["Si", 0.8348, 0.5002, 0.0555], ["Si", 0.0008, 0.833, 0.0557], ["Si", 0.0002, 0.333, 0.055], ["C", 0.1667, 0.5, 0.0696], ["C", 0.3333, 0.8333, 0.0696], ["C", 0.1667, 1.0, 0.0696], ["C", 0.3333, 0.3333, 0.0696], ["C", 0.5, 0.6667, 0.0696], ["C", 0.5, 0.1667, 0.0696], ["C", 0.6667, 0.5, 0.0696], ["C", 0.8333, 0.8333, 0.0696], ["C", 0.6667, 1.0, 0.0696], ["C", 0.8333, 0.3333, 0.0696], ["C", 0.0, 0.6667, 0.0696], ["C", 0.0, 0.1667, 0.0696], ["Si", 0.1667, 0.5, 0.1116], ["Si", 0.3333, 0.8333, 0.1116], ["Si", 0.1667, 1.0, 0.1116], ["Si", 0.3333, 0.3333, 0.1116], ["Si", 0.5, 0.6667, 0.1116], ["Si", 0.5, 0.1667, 0.1116], ["Si", 0.6667, 0.5, 0.1116], ["Si", 0.8333, 0.8333, 0.1116], ["Si", 0.6667, 1.0, 0.1116], ["Si", 0.8333, 0.3333, 0.1116], ["Si", 0.0, 0.6667, 0.1116], ["Si", 0.0, 0.1667, 0.1116], ["C", 0.1667, 0.6667, 0.1256], ["C", 0.3333, 0.0, 0.1256], ["C", 0.1667, 0.1667, 0.1256], ["C", 0.3333, 0.5, 0.1256], ["C", 0.5, 0.8333, 0.1256], ["C", 0.5, 0.3333, 0.1256], ["C", 0.6667, 0.6667, 0.1256], ["C", 0.8333, 0.0, 0.1256], ["C", 0.6667, 0.1667, 0.1256], ["C", 0.8333, 0.5, 0.1256], ["C", 0.0, 0.8333, 0.1256], ["C", 0.0, 0.3333, 0.1256], ["Si", 0.1667, 0.6667, 0.1674], ["Si", 0.3333, 0.0, 0.1674], ["Si", 0.1667, 0.1667, 0.1674], ["Si", 0.3333, 0.5, 0.1674], ["Si", 0.5, 0.8333, 0.1674], ["Si", 0.5, 0.3333, 0.1674], ["Si", 0.6667, 0.6667, 0.1674], ["Si", 0.8333, 0.0, 0.1674], ["Si", 0.6667, 0.1667, 0.1674], ["Si", 0.8333, 0.5, 0.1674], ["Si", 0.0, 0.8333, 0.1674], ["Si", 0.0, 0.3333, 0.1674], ["C", 1.0, 0.5, 0.1813], ["C", 0.1667, 0.8333, 0.1813], ["C", 0.0, 0.0, 0.1813], ["C", 0.1667, 0.3333, 0.1813], ["C", 0.3333, 0.6667, 0.1813], ["C", 0.3333, 0.1667, 0.1813], ["C", 0.5, 0.5, 0.1813], ["C", 0.6667, 0.8333, 0.1813], ["C", 0.5, 1.0, 0.1813], ["C", 0.6667, 0.3333, 0.1813], ["C", 0.8333, 0.6667, 0.1813], ["C", 0.8333, 0.1667, 0.1813], ["Si", 1.0, 0.5, 0.2233], ["Si", 0.1667, 0.8333, 0.2233], ["Si", 0.0, 0.0, 0.2233], ["Si", 0.1667, 0.3333, 0.2233], ["Si", 0.3333, 0.6667, 0.2233], ["Si", 0.3333, 0.1667, 0.2233], ["Si", 0.5, 0.5, 0.2233], ["Si", 0.6667, 0.8333, 0.2233], ["Si", 0.5, 1.0, 0.2233], ["Si", 0.6667, 0.3333, 0.2233], ["Si", 0.8333, 0.6667, 0.2233], ["Si", 0.8333, 0.1667, 0.2233], ["C", 0.1667, 0.6667, 0.2372], ["C", 0.3333, 0.0, 0.2372], ["C", 0.1667, 0.1667, 0.2372], ["C", 0.3333, 0.5, 0.2372], ["C", 0.5, 0.8333, 0.2372], ["C", 0.5, 0.3333, 0.2372], ["C", 0.6667, 0.6667, 0.2372], ["C", 0.8333, 0.0, 0.2372], ["C", 0.6667, 0.1667, 0.2372], ["C", 0.8333, 0.5, 0.2372], ["C", 0.0, 0.8333, 0.2372], ["C", 0.0, 0.3333, 0.2372], ["H", 0.1667, 0.6667, 0.2609], ["H", 0.3333, 0.0, 0.2609], ["H", 0.1667, 0.1667, 0.2609], ["H", 0.3333, 0.5, 0.2609], ["H", 0.5, 0.8333, 0.2609], ["H", 0.5, 0.3333, 0.2609], ["H", 0.6667, 0.6667, 0.2609], ["H", 0.8333, 0.0, 0.2609], ["H", 0.6667, 0.1667, 0.2609], ["H", 0.8333, 0.5, 0.2609], ["H", 0.0, 0.8333, 0.2609], ["H", 0.0, 0.3333, 0.2609], ["O", 0.1769, 0.0024, 0.9166], ["Ti", 0.3157, 0.6455, 0.6834], ["Ti", 0.8766, 0.6751, 0.775], ["Ti", 0.8947, 0.1691, 0.8387], ["Ti", 0.8328, 0.9858, 0.6692], ["O", 0.4449, 0.8876, 0.7509], ["O", 0.4905, 0.194, 0.861], ["O", 0.6427, 0.014, 0.9138], ["O", 0.5486, 0.7087, 0.91], ["O", 0.6137, 0.1911, 0.746], ["O", 0.8152, 0.3327, 0.6953], ["Ti", 0.3627, 0.3425, 0.7816], ["O", 0.8211, 0.5013, 0.7526], ["O", 0.9452, 0.0377, 0.8494], ["Ti", 0.5685, 0.8781, 0.7196], ["Mg", 0.362, 0.5259, 0.8973], ["Ti", 0.0175, 0.7538, 0.8397], ["O", 0.1865, 0.8395, 0.6425], ["O", 0.4989, 0.6946, 0.698], ["Ti", 0.2967, 0.7455, 0.7804], ["O", 0.9337, 0.2918, 0.7509], ["O", 0.6486, 0.8372, 0.9636], ["O", 0.6879, 0.3435, 0.9631], ["N", 0.3298, 0.1553, 0.9621], ["N", 0.781, 0.0175, 0.8059], ["Ti", 0.6338, 0.1558, 0.6688], ["O", 0.6791, 0.3246, 0.6444], ["O", 0.3446, 0.6832, 0.9631], ["O", 0.0041, 0.3244, 0.8667], ["O", 0.7102, 0.9129, 0.7415], ["O", 0.0114, 0.6662, 0.9193], ["Ti", 0.4084, 0.2312, 0.7188], ["O", 0.2183, 0.3797, 0.7651], ["Ti", 0.587, 0.9452, 0.8236], ["N", 0.7106, 0.5259, 0.9081], ["N", 0.9885, 0.0103, 0.6454], ["O", 0.3097, 0.0701, 0.742], ["O", 0.1832, 0.5212, 0.9144], ["O", 0.4798, 0.1444, 0.6912], ["O", 0.3313, 0.8188, 0.6934], ["Ti", 0.5258, 0.832, 0.9334], ["O", 0.8524, 0.6687, 0.9631], ["Ti", 0.6496, 0.6388, 0.6717], ["Mg", 0.345, 0.0497, 0.8314], ["Ti", 0.1367, 0.0073, 0.774], ["O", 0.2708, 0.2611, 0.7025], ["O", 0.0039, 0.9001, 0.8039], ["O", 0.8155, 0.1649, 0.9638], ["O", 0.4507, 0.4848, 0.8086], ["Ti", 0.0057, 0.8403, 0.9386], ["O", 0.0033, 0.9809, 0.9639], ["O", 0.4415, 0.9252, 0.8546], ["Ti", 0.1834, 0.6667, 0.9347], ["Ti", 0.0956, 0.442, 0.7762], ["O", 0.6839, 0.843, 0.6439], ["O", 0.6551, 0.5102, 0.6927], ["O", 0.0565, 0.6162, 0.8566], ["Ti", 0.7961, 0.339, 0.7358], ["O", 0.3037, 0.148, 0.6435], ["O", 0.8843, 0.8348, 0.9082], ["O", 0.3495, 0.8313, 0.9191], ["O", 0.2556, 0.8867, 0.7877], ["Ti", 0.6825, 0.1745, 0.9383], ["Ti", 0.4513, 0.0534, 0.7667], ["Mg", 0.8601, 0.0737, 0.7638], ["Ti", 0.5498, 0.0773, 0.8774], ["O", 0.6405, 0.8054, 0.8436], ["O", 0.5057, 0.5245, 0.6443], ["O", 0.003, 0.818, 0.7473], ["O", 0.1733, 0.3181, 0.9629], ["O", 0.8031, 0.6466, 0.6442], ["O", 0.8207, 0.8304, 0.6919], ["O", 0.8257, 0.1635, 0.6447], ["Ti", 0.4758, 0.6166, 0.8359], ["O", 0.4569, 0.7686, 0.805], ["O", 0.7452, 0.7153, 0.7924], ["O", 0.511, 0.1549, 0.9157], ["O", 0.7121, 0.1139, 0.854], ["O", 0.1533, 0.9264, 0.8534], ["O", 0.0582, 0.1654, 0.9098], ["Ti", 0.1097, 0.4916, 0.8443], ["O", 0.5255, 0.0646, 0.8034], ["O", 0.3028, 0.5542, 0.8562], ["N", 0.1765, 0.8397, 0.9615], ["N", 0.298, 0.1583, 0.7959], ["Mg", 0.0436, 0.0022, 0.8826], ["O", 0.99, 0.1649, 0.6906], ["Ti", 0.3142, 0.9564, 0.6702], ["O", 0.9888, 0.4759, 0.6445], ["Mg", 0.5171, 0.3427, 0.8913], ["O", 0.4736, 0.3595, 0.7492], ["O", 0.1618, 0.9816, 0.6894], ["O", 0.0144, 0.5168, 0.963], ["Mg", 0.1162, 0.2711, 0.7268], ["O", 0.8463, 0.7358, 0.8536], ["Ti", 0.3314, 0.0118, 0.9394], ["Ti", 0.8197, 0.8695, 0.8204], ["O", 0.5068, 0.0133, 0.9642], ["O", 0.5383, 0.5422, 0.8666], ["O", 0.1758, 0.6089, 0.7534], ["Ti", 0.1587, 0.1561, 0.6665], ["O", 0.3249, 0.6561, 0.644], ["O", 0.9778, 0.6696, 0.6938], ["O", 0.053, 0.0964, 0.7552], ["O", 0.1927, 0.5815, 0.8063], ["Mg", 0.0096, 0.3221, 0.9105], ["Ti", 0.7132, 0.6783, 0.8893], ["Ti", 0.0198, 0.3414, 0.6682], ["O", 0.156, 0.4676, 0.6958], ["Mg", 0.8293, 0.5024, 0.6703], ["O", 0.6715, 0.0184, 0.6911], ["Ti", 0.8364, 0.5067, 0.9334], ["Ti", 0.9914, 0.8247, 0.7057], ["N", 0.4912, 0.0166, 0.6449], ["Ti", 0.2088, 0.2105, 0.9341], ["O", 0.8249, 0.3319, 0.9172], ["O", 0.3533, 0.3451, 0.9115], ["O", 0.9682, 0.6421, 0.8035], ["O", 0.9984, 0.3321, 0.8122], ["N", 0.1505, 0.3162, 0.6453]]}, "definitions": "The barrier for holes is the channel's valence edge less the insulator's, and that for electrons is the insulator's conduction edge less the channel's. By our own rule, the glass's valence edge passes over one filled level for every 20 anions, which in oxides usually puts it 0.2 to 0.7 eV under the highest, and with nitrogen can put it further. Its conduction edge passes over up to as many empty levels that are spread over fewer than ten atoms.", "run_times": ["r²SCAN and HSE06 on the channel's crystal (8 atoms): 8 s on 16 vCPUs (Intel Xeon).", "melt, quench and vibrations of the glass with PET-MAD, 6 runs (109 atoms): 1,900 to 3,151 s each on 4 vCPUs (AMD EPYC).", "r²SCAN relaxation of the glass in the DFT code, 6 runs (109 atoms): 133 to 521 s each on 16 vCPUs (AMD EPYC, Intel Xeon).", "levels of the glass in the DFT code, once with HSE06 and twice with dielectric-dependent PBE0, 6 runs (109 atoms): 459 to 839 s each on 16 vCPUs (AMD EPYC, Intel Xeon).", "melt and quench of the insulator on the channel with PET-MAD, 10 runs (288 atoms): 642 to 1,975 s each on 16 vCPUs (AMD EPYC, Intel Xeon).", "r²SCAN relaxation of the stack in the DFT code, 10 runs (384 atoms): 192 to 685 s each on 16 vCPUs (AMD EPYC, Intel Xeon)."]}